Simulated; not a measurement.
{"formula": "MgPdP", "space_group": "P-62m", "property": "Bader charges", "method": {"name": "r²SCAN, with Bader's analysis of the density", "program": "our DFT code", "known_error": "In our tests on over 100 crystals, our DFT code's and VASP's mean charges of an element differed by 0.01 e in the median, and by about 0.3 e at most, in perchlorates, where our DFT code's match a calculation with all the electrons."}, "notes": ["Sites are numbered by element in the order of the structure's list, and are given only where an element's atoms differ by 0.05 e or more.", "A Bader charge is not an oxidation state: in a salt it's usually smaller, and in an alloy it also counts how the atoms share the space.", "Our own script averages the atoms' charges, and gives any maximum of the density on a bond between two like atoms of a non-metal or metalloid to those atoms.", "Electrons between the atoms, as in an electride, count as an atom's unless the density has a maximum there."], "values": {"mean_charges_e": {"Mg": 1.67, "Pd": -0.48, "P": -1.19}, "charges_of_unlike_sites_e": {"P1": -0.75, "P2": -1.42}, "mean_basin_volumes_Å3": {"Mg": 5.7, "Pd": 19.0, "P": 22.0}}, "structure": {"cell": {"a": 6.505, "c": 3.825}, "sites": [["Mg", "3f", 0.4166, 0, 0], ["Pd", "3g", 0.75, 0, 0.5], ["P", "1a", 0, 0, 0], ["P", "2d", "1/3", "2/3", 0.5]], "relaxed_in": "r²SCAN", "starting_structure": "a calculated one from the Alexandria database"}, "ground_state": {"method": "r²SCAN", "program": "our DFT code", "energy_above_hull_meV_per_atom": 46, "magnetic_order": "none"}, "run_times": {"this_property": ["Our DFT code, r²SCAN single point with Bader charges (9 atoms, 832 k-points): 22 s on 4 vCPUs (AMD EPYC)."]}}